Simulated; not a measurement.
{"formula": "Y3Ir2Au", "space_group": "P4/mmm", "property": "optical response and colour of a metal", "method": {"name": "r²SCAN", "program": "dft", "known_error": "In our tests on 21 metals, its reflectance near 633 nm missed the measured one by 4 percentage points in the median, but by 19 to 28 in copper, TiN and AuAl₂, and in an earlier test by 38 in VN."}, "notes": ["The spectrum is that of independent particles, without local fields or spin–orbit coupling. The free electrons' damping isn't calculated, but taken as 0.1 eV. The transitions between bands are smeared by 0.1 eV, and their lifetimes, which would smooth peaks and dips, are left out.", "A reflectance is a flat surface's at normal incidence, and the colour is that of its mirror reflection in daylight. They and ε are means over polarisations. The film is free-standing and has that mean ε, and the sunlight is AM1.5G. The sphere is far smaller than the wavelength, and a value for a range is a mean over photon energy. The dip is the lowest clear local minimum from 390 to 750 nm, and its place is only rough.", "These are the figures of the magnetic order that is given, and can change much with that order. The plasma energy and colour can be far off if the moments are false.", "The lowest plasmon is taken as the first energy at which ε₁ rises through zero with an ε₂ under 2, or under 5 if that zero is sharp. The strongest peak of energy loss can lie far higher. Over 8 eV ε₁ often grazes zero, so the plasmon can be many eV wide, and another zero could have counted. Its energy hasn't been tested against measurement."], "caution": "The crystal's structure or ground state is in some doubt; see the notes after the results.", "structure": {"cell": {"a": 3.418, "c": 10.776}, "sites": [["Y", "1a", 0, 0, 0], ["Y", "2g", 0, 0, 0.3188], ["Ir", "2h", 0.5, 0.5, 0.1625], ["Au", "1d", 0.5, 0.5, 0.5]], "relaxed_in": "r²SCAN", "starting_structure": "a calculated one from the Alexandria database"}, "values": {"unscreened_plasma_energy_of_free_electrons_eV": 4.98, "least_unscreened_plasma_energy_over_polarisations_eV": 4.86, "polarisation_of_plasmon_and_onset": "none, as they are those of the mean ε", "lowest_plasmon_eV": 12.07, "interband_onset_eV": null, "reflectance_percent": {"450 nm": 32, "550 nm": 45, "633 nm": 59, "650 nm": 60}, "permittivity_at_633_nm": {"ε1": -6.7, "ε2": 9.8}, "dip_in_reflectance": {"wavelength_nm": 450, "reflectance_percent": 32}, "interband_ε2": {"0.5 eV": 73, "0.75 eV": 42, "1 eV": 31, "1.25 eV": 22, "1.5 eV": 16, "2 eV": 9.0, "3 eV": 9.1, "5 eV": 10}, "plasmonic_quality_−ε1/ε2_at_633_nm": 0.68, "colour_CIELAB": {"L*": 74, "a*": 8, "b*": 16, "C*": 18}, "sunlight_absorbed_by_an_opaque_piece_percent": 38, "daylight_through_a_10_nm_film_percent": 47, "width_of_hyperbolic_range_eV": 0.0, "absorption_of_a_small_sphere_in_water_um2_per_um3": {"400 to 700 nm": 24, "700 to 1350 nm": 5.2}, "mean_interband_ε2_from_800_to_2500_nm": 32}, "ground_state": {"method": "r²SCAN", "program": "dft", "energy_above_hull_meV_per_atom": 4, "magnetic_order": "antiferromagnetic", "kind_of_order_is_decided_in_this_method": false}, "notes_on_the_results": {"notes": ["The free electrons' plasma energy is 4.98 eV (4.9 across c and 5.2 along c). The mean ε₁ first rises through zero at 2.44 eV, but with an ε₂ of 6.7 that is too damped to count as a plasmon. The lowest zero that is sharp, or has little loss, is the plasmon at 12.07 eV.", "Up to 8 eV, the mean ε₂ of the transitions between bands has a local peak of 13 at 4.6 eV. It is already over 1 at 0.3 eV, the lowest energy that is looked at, so no onset is given. A clear window, in which it stays under 1 just above the plasmon, is looked for only where the plasmon lies under 5 eV.", "At 633 nm, by axis, ε is −4.7 + 7.8i across c and −11 + 14i along c. Depending on the polarisation, it reflects 54% across c and 67% along c, a contrast of 12 points by the unrounded values.", "Between 0.5 and 5 eV, a small sphere of it in water absorbs with its most prominent peak at 2.26 eV, where its cross-section for each volume is 30 μm² per μm³ and ε is −0.80 + 6.5i for the polarisation that absorbs most. By 5 eV that cross-section has risen further, to 50. The sphere's plasmon needs ε₁ near −3.5 and a small ε₂.", "From 2.32 eV to 2.66 eV, ε₁ is negative for one polarisation and positive for another, and that is the widest of several such stretches. But to count as hyperbolic it has to be larger in size than ε₂ in both, and no such range is 0.05 eV wide. Within that stretch it comes nearest at 2.50 eV, where ε is 2.4 + 6.9i across c and −2.3 + 6.3i along c.", "The remaining notes are on the crystal's structure and ground state.", "The magnetic order is undecided, since the lowest states are too close to rank with confidence. DFT often gives a metal weak moments that the real one lacks, so this one's may not be real."]}, "run_times": {"this_property": ["r²SCAN single point with independent-particle optics (6 atoms, 726 k-points, 363-point k-mesh for the optics, 107 bands, k·p interpolation between the k-points, spin-polarised): 2.2 min on 4 vCPUs (AMD EPYC)."]}}